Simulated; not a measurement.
{"formula": "Mg4Pd5Sb4", "space_group": "R3m", "property": "electric field gradients and quadrupole couplings", "method": {"name": "r²SCAN", "program": "dft", "known_error": "In our tests on 74 crystals, 83 quadrupole couplings of various elements lay typically 10% from the measured ones, and within 25% four times in five, though small ones can be far off."}, "notes": ["Spin–orbit coupling is left out, which can move the gradients at and beside Sb. In our tests it moved some heavy elements' by next to nothing, and Bi's in Bi₂Se₃ by over half."], "caution": "Some of these results are doubtful; see the notes after them.", "values": {"sites": null}, "structure": {"cell": {"a": 4.494, "c": 43.865}, "sites": [["Mg", "3a", 0, 0, 0], ["Mg", "3a", 0, 0, 0.2437], ["Mg", "3a", 0, 0, 0.4956], ["Mg", "3a", 0, 0, 0.7467], ["Pd", "3a", 0, 0, 0.0602], ["Pd", "3a", 0, 0, 0.3102], ["Pd", "3a", 0, 0, 0.5593], ["Pd", "3a", 0, 0, 0.8084], ["Pd", "3a", 0, 0, 0.9344], ["Sb", "3a", 0, 0, 0.1221], ["Sb", "3a", 0, 0, 0.3726], ["Sb", "3a", 0, 0, 0.6232], ["Sb", "3a", 0, 0, 0.87]], "relaxed_in": "r²SCAN", "starting_structure": "a calculated one from the Open Quantum Materials Database"}, "ground_state": {"method": "r²SCAN", "program": "dft", "energy_above_hull_meV_per_atom": 10, "magnetic_order": "none"}, "notes_on_the_results": {"notes": ["The gradients are for atoms at rest. Vzz is the tensor's principal value of largest size, in 10²¹ V/m², and η its asymmetry. C_Q is the size of eQVzz/h, for ¹²¹Sb, which has spin 5/2 and Q = −543 mb (Stone, IAEA, INDC(NDS)-0833, 2021). A site's number counts its element's sites in the structure's order. None is given as a value, since a gradient at Sb didn't settle.", "At Sb1, Vzz = −2.42 along c (towards a neighbouring Pd) and η = 0, so ¹²¹Sb has C_Q = 31.7 MHz and its highest NQR line at 9.52 MHz.", "At Sb2, Vzz = +4.03 along c (towards a neighbouring Pd) and η = 0, so ¹²¹Sb has C_Q = 52.9 MHz and its highest NQR line at 15.9 MHz.", "The gradient at Sb3 didn't settle, since its Vzz of about +0.82 changes by 0.29 on a coarser mesh of k-points.", "At Sb4, Vzz = +0.53 along c (towards a neighbouring Pd) and η = 0, so ¹²¹Sb has C_Q = 6.95 MHz and its highest NQR line at 2.08 MHz. A coarser mesh of k-points changes it by 11%.", "By Löwdin's projections, Sb1's p orbital along the axis of Vzz holds 1.37 electrons, and the two across it 1.35 each on average; Sb2's p orbital along the axis of Vzz holds 1.33 electrons, and the two across it 1.38 each on average; Sb4's p orbital along the axis of Vzz holds 1.31 electrons, and the two across it 1.34 each on average. These counts move charge from anions to cations, so they compare only between sites with like neighbours, and to about 0.03 electron. In our tests an imbalance of under 0.2 electron followed the gradient poorly.", "Vzz at other sites: Mg1 −1.09, Mg2 +1.35, Mg3 +0.16, Mg4 +0.06, Pd1 −0.64, Pd2 −3.18, Pd3 +1.72, Pd4 +2.77, Pd5 +0.51. Vzz at Pd5 is unsure, since it changes much with the k-points.", "At another element's site that isn't called unsure, a coarser mesh of k-points may change the gradient by up to a quarter, or by 0.04 × 10²¹ V/m² where it is small."]}, "run_times": {"this_property": ["r²SCAN single point with electric field gradients, 2 runs (13 atoms): 14 s (432 k-points) and 22 s (784 k-points) on 16 vCPUs (AMD EPYC).", "r²SCAN single point (13 atoms, 432 k-points): 20 s on 16 vCPUs (AMD EPYC).", "Together these used 15 vCPU-minutes."]}}